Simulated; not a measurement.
{"formula": "Ba4AgSn3O12", "space_group": "Im-3m", "property": "magnetic ground state among collinear orders", "method": {"name": "r²SCAN", "program": "dft", "known_error": "On oxides and halides that come out as metals without a U in our tests, it told rightly whether a magnet has a net moment or is an antiferromagnet in 25 of 44, and gave moments to 32 of 38 that have no magnetic order. Its competing phases and elements may have used any of our builds. Put on one zero, their energies agreed within 0.13 meV per atom in nine of ten, but about one magnetic run in fifty ended in another state."}, "notes": ["The moments are spins alone, and a site's is that within a sphere whose radius is about 0.4 of its atom's shortest bond.", "A label such as O2 counts that element's sites, in the structure's order.", "The values with spin–orbit coupling rest on a further run, with no atom moved and the spins started along c. All the others leave it out.", "Without a U, r²SCAN can turn an insulating oxide or halide with moments into a metal.", "r²SCAN can give a metal moments that are too large, or that the real one lacks, and can choose the wrong order."], "caution": "Some of these results are doubtful; see the notes after them.", "structure": {"cell": {"a": 8.275}, "sites": [["Ag", "2a", 0, 0, 0], ["Ba", "8c", 0.25, 0.25, 0.25], ["Sn", "6b", 0, 0.5, 0.5], ["O", "12d", 0.25, 0, 0.5], ["O", "12e", 0.2534, 0, 0]], "relaxed_in": "r²SCAN", "starting_structure": "a calculated one from the Alexandria database"}, "values": {"magnetic_order": "antiferromagnetic", "kind_of_order_is_decided_in_this_method": true, "net_moment_μB_per_formula_unit": 0.0, "site_moments_μB": {"Ag": [0.31, -0.31], "O2": [0.11, -0.11, 0.0]}, "with_spin_orbit": {"sizes_of_spin_moments_μB": {"Ag": 0.31}}, "without_it_on_the_same_k_points": {"sizes_of_spin_moments_μB": {"Ag": 0.32}}, "list_of_orders": [{"order": "the ground state's order (spins opposed in all of the Ag–Ag pairs at 7.17 Å)", "energy_meV_per_magnetic_atom": -6.0}, {"order": "spins opposed in half of the Ag–Ag pairs at 7.17 Å", "energy_meV_per_magnetic_atom": -0.5}, {"order": "parallel spins", "energy_meV_per_magnetic_atom": 0}]}, "ground_state": {"method": "r²SCAN", "program": "dft", "energy_above_hull_meV_per_atom": 84}, "notes_on_the_results": {"notes": ["By their coarse meshes of k-points, the list's energies can be several meV off.", "Spins are opposed in all of the Ag–Ag pairs at 7.17 Å and in none at 8.27 Å. The spins form alternating (100) layers, 4.1 Å apart.", "This is the lowest state found from 12 collinear starts. The list's distances and energies, per Ag, are from rougher runs with fewer k-points, on one structure close to the final one. With the two compared states relaxed and with the full k-points, this state lies 9.7 meV per Ag below parallel spins.", "The starting structure's symmetry leaves electrons in a partly filled degenerate level, so strains that split it were tried too, and led to this state. Parallel spins weren't found with the same distortion, so the small difference between the two may hold more than a coupling of the spins.", "A distortion to a lower symmetry strains the crystal by up to 0.9% and shifts atoms by up to 0.05 Å, which is averaged out in the structure that is given. Before that averaging, Ag has 6 O (2 at 2.02 and 4 at 2.13 Å)."]}}